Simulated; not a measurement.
{"reaction": "RhCl(cod) + H2 → RhH(cod) + HCl", "what": "Exchange of Cl in chloro(1,5-cyclooctadiene)rhodium with H2, in the gas", "ligands": {"cod": "1,5-cyclooctadiene"}, "about": "Each species is calculated as one uncharged molecule in vacuum, in its lowest form found, whatever its form in a real solid, liquid or vapour. Molecules are chosen to fill series, and some have never been made.", "series": ["Exchange of X in Rh(cod)X with H2, in the gas", "Exchange of Cl in RhCl(cod) with a co-reactant, in the gas"], "method": {"program": "The DFT code, in Gaussian basis sets, with all electrons and scalar relativity (X2C).", "structures": "Shapes, conformers and spins were searched with the learned potential OrbMol-v2. The lowest few of each spin were then relaxed in PBE0-D3(BJ), which also gave the harmonic vibrations. That used x2c-TZVPPall on C and H, and the energies' basis on other atoms.", "energies": "Single points on those structures, each with a search for lower electronic states, in x2c-TZVPPall (quadruple zeta from K on) with added diffuse functions, and with no counterpoise correction. Open shells are unrestricted, and so is a singlet where that lowers it. Each species has the spin that is lowest in ωB97M-V, which is the main method. ωB97M(2) is a double hybrid. Its second-order term can fail badly for a partly filled d shell, above all in the first row.", "CCSD(T)": "On restricted Hartree–Fock orbitals, in x2c-TZVPPall, plus MP2's change on going to x2c-QZVPPall with added diffuse functions. Hf to Hg instead have cc-pwCVTZ-PP and cc-pwCVQZ-PP, with core potentials. The valence is correlated, with any shells just under it, and the rest is frozen. It isn't extrapolated to a complete basis.", "thermal_terms": "An ideal gas at 1 bar, of rigid rotors with PBE0-D3(BJ)'s unscaled harmonic vibrations. The entropy of modes under about 100 cm⁻¹ is damped by Grimme's formula. Only one conformer counts, so entropies and free energies of floppy molecules are rough. All the methods share these terms, and the spin–orbit shift.", "charges_and_bond_orders": "Intrinsic charges and spin populations come from the DFT code's own form of intrinsic atomic orbitals, and bond orders are Wiberg–Mayer indices in similar orbitals.", "spin_orbit_coupling": "Its shift is that of self-consistent two-component PBE0, in a triple-zeta basis with spin–orbit core potentials on heavy atoms. A light degenerate radical has its first-order lowering instead, and a free F, Cl or Br atom has its hydride's shift plus that lowering (an atom's from the DFT code's built-in PBE atom)."}, "check_against_measurements": "This reaction counts as unchecked, as the check had too few cases like it. On 30 measured exchange enthalpies (nearly all the mean, per ligand, of replacing all of a centre's halides, methyls or hydrides with HF or water), ωB97M-V is off by a mean of 5 kJ/mol (11%), and passes the marks that were set beforehand.", "check_of_the_search": "Of 139 random reactions that were searched again, with 2.5 times the effort and other random starts, 0 of 263 species and 2 of 32 saddles came out over 4 kJ/mol lower. The largest fall in a barrier was 41 kJ/mol (13%). The reaction enthalpies moved by a mean of 0.1 kJ/mol (0.04%). That leaves out 1 whose repeat hadn't ended.", "products_less_reactants": {"enthalpy_at_298_K_kJ_per_mol": {"ωB97M-V": 123.6, "PBE0-D3(BJ)": 126.4, "r²SCAN-D4": 133.9, "ωB97M(2)": 131.6, "CCSD(T)": 128.3}, "agreement": "The 5 values agree on its sign. They span 10 kJ/mol, or 8% of ωB97M-V's.", "its_parts_kJ_per_mol": {"ωB97M-V electronic energy": 121.1, "spin–orbit shift": 0.1, "PBE0-D3(BJ) zero-point energy": 6.0, "heating to 298 K": -3.5}, "PBE0-D3(BJ)_entropy_at_298_K_J_per_mol_K": 26, "ωB97M-V_Gibbs_energy_at_1_bar_kJ_per_mol": {"298 K": 116, "500 K": 110, "700 K": 105}, "D3(BJ)_dispersion's_part_of_PBE0's_value_kJ_per_mol": 5.4}, "barrier": {"path": "One step, in the reactant's spin, in which one molecule of the co-reactant binds to the centre, and passes a hydrogen to the leaving ligand's donor atom. No other mechanism was searched, and one may be faster. Oxidative addition followed by reductive elimination, a common path on a centre with d electrons to spare, wasn't searched.", "no_result": "In 48 tries the learned potential OrbMol-v2 found no saddle point that joins these reactants and products. That doesn't show that there is none."}, "species": [{"species": "RhCl(cod)", "name": "chloro(1,5-cyclooctadiene)rhodium", "formula": "C8H12ClRh", "spin": "singlet", "spins_tried": ["singlet", "triplet"], "starts_relaxed": {"by the learned potential": 46, "by DFT, until clearly higher": 2}, "in_PBE0-D3(BJ)": {"bonds_to_the_centre": [{"ligand": "Cl", "count": 1, "distances_Å": {"Rh–Cl": 2.269}, "bond_order": 0.54, "relaxed_force_constant_N_per_m": 190, "ligand's_intrinsic_charge_e": -0.56}, {"ligand": "cod", "count": 1, "binds": "by 4 of its 4 possible donor atoms", "distances_Å": {"Rh–C": [2.048, 2.052, 2.092, 2.118]}, "sum_of_those_bonds'_orders": 2.27, "ligand's_intrinsic_charge_e": -0.03}], "angles_degrees": {"Cl–Rh–cod": [142]}, "centre's_charge_e": {"intrinsic": 0.58, "Bader": 0.53}, "dipole_moment_D": 5.31, "highest_filled_level_eV": -6.53, "orbital_gap_eV": 4.46, "zero_point_energy_kJ_per_mol": 484.4, "entropy_at_298_K_J_per_mol_K": 411, "strongest_harmonic_infrared_bands_[cm⁻¹,km/mol]": [[314, 27], [3026, 67], [3072, 60], [3112, 39], [3134, 22]], "atoms_Å": "Rh 0.000 0.000 0.000; Cl 1.674 -0.819 1.295; C 0.006 2.920 -0.471; C -1.371 2.520 -1.006; C -1.698 1.087 -0.649; C -1.459 0.003 -1.500; C -0.806 0.089 -2.856; C 0.482 0.914 -2.824; C 1.165 0.825 -1.475; C 0.960 1.759 -0.425; H 0.436 3.741 -1.058; H -0.098 3.298 0.548; H -2.132 3.182 -0.591; H -1.419 2.647 -2.089; H -2.453 0.953 0.123; H -2.057 -0.894 -1.337; H -0.569 -0.929 -3.171; H -1.506 0.485 -3.601; H 0.281 1.961 -3.060; H 1.165 0.555 -3.596; H 2.110 0.290 -1.458; H 1.771 1.861 0.291"}}, {"species": "H2", "name": "hydrogen", "formula": "H2", "smiles": "[H][H]", "spin": "singlet"}, {"species": "RhH(cod)", "name": "(1,5-cyclooctadiene)hydridorhodium", "formula": "C8H13Rh", "spin": "singlet", "spins_tried": ["singlet", "triplet"], "starts_relaxed": {"by the learned potential": 46, "by DFT, until clearly higher": 3}, "in_PBE0-D3(BJ)": {"bonds_to_the_centre": [{"ligand": "H", "count": 1, "distances_Å": {"Rh–H": 1.595}, "bond_order": 0.71, "relaxed_force_constant_N_per_m": 213, "ligand's_intrinsic_charge_e": -0.27}, {"ligand": "cod", "count": 1, "binds": "by 4 of its 4 possible donor atoms", "distances_Å": {"Rh–C": [2.041, 2.046, 2.176, 2.211]}, "sum_of_those_bonds'_orders": 2.0, "ligand's_intrinsic_charge_e": -0.14}], "angles_degrees": {"H–Rh–cod": [134]}, "centre's_charge_e": {"intrinsic": 0.41, "Bader": 0.33}, "dipole_moment_D": 2.06, "highest_filled_level_eV": -5.74, "orbital_gap_eV": 4.31, "zero_point_energy_kJ_per_mol": 498.9, "entropy_at_298_K_J_per_mol_K": 381, "strongest_harmonic_infrared_bands_[cm⁻¹,km/mol]": [[1959, 346], [3011, 42], [3020, 39], [3070, 53], [3101, 34]], "atoms_Å": "Rh 0.000 0.000 0.000; H -0.154 -1.515 -0.474; C 1.824 0.113 2.304; C 1.391 1.584 2.217; C 0.240 1.797 1.267; C 0.396 2.139 -0.062; C 1.714 2.304 -0.773; C 2.707 1.165 -0.500; C 2.021 -0.168 -0.271; C 1.648 -0.645 1.017; H 2.864 0.045 2.652; H 1.221 -0.392 3.063; H 2.232 2.210 1.912; H 1.106 1.931 3.213; H -0.737 1.959 1.717; H -0.465 2.572 -0.571; H 1.506 2.340 -1.844; H 2.171 3.269 -0.520; H 3.337 1.403 0.361; H 3.385 1.079 -1.351; H 2.224 -0.923 -1.024; H 1.611 -1.724 1.145"}}, {"species": "HCl", "name": "hydrogen chloride", "formula": "HCl", "smiles": "Cl", "spin": "singlet"}], "run_times": ["search over shapes, conformers and spins, with the learned potential OrbMol-v2, 4 runs (2 to 22 atoms): 9 to 188 s each on 4 vCPUs (AMD EPYC).", "PBE0-D3(BJ) relaxations and vibrations, in the DFT code, 2 runs (22 atoms): 546 to 602 s each on 8 vCPUs (AMD EPYC).", "single points in four functionals, with PBE0's charges and bond orders, in the DFT code, 2 runs (22 atoms): 552 to 1,274 s each on 8 vCPUs (AMD EPYC, Intel Xeon).", "PBE0-D3(BJ) relaxations and vibrations, in the DFT code, 2 runs (2 atoms): 3 to 4 s each on 4 vCPUs (AMD EPYC).", "single points in four functionals, with PBE0's charges and bond orders, in the DFT code, 2 runs (2 atoms): 8 to 10 s each on 4 vCPUs (AMD EPYC).", "PBE0 single points without and with spin–orbit coupling, in the DFT code, 2 runs (22 atoms): 22 to 33 s each on 8 vCPUs (AMD EPYC).", "CCSD(T) in a triple-zeta basis, and MP2 in a quadruple-zeta one, in the DFT code (22 atoms): 30 s on one H200.", "PBE0 single points without and with spin–orbit coupling, in the DFT code, 2 runs (2 atoms): 3 s each on 4 vCPUs (AMD EPYC).", "CCSD(T) in a triple-zeta basis, and MP2 in a quadruple-zeta one, in the DFT code, 2 runs (2 atoms): 3 s each on 4 vCPUs (AMD EPYC).", "CCSD(T) in a triple-zeta basis, and MP2 in a quadruple-zeta one, in the DFT code (22 atoms): 533 s on 32 vCPUs (AMD EPYC).", "search for the saddle point, with the learned potential OrbMol-v2 (24 atoms): 1,320 s on 4 vCPUs (AMD EPYC)."]}